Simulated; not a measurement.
{"formula": "BaAg2IrF8", "space_group": "P2/m", "property": "band gap and magnetic moments under pressure", "method": {"name": "r²SCAN, from cells of slightly less and more volume with the shape and atoms relaxed, at 0 K", "program": "dft", "known_error": "In our tests of r²SCAN on nine mostly stiff crystals without moments, the gap's dE/d ln V was on average 1.0 eV from the measured one and its dE/dP 7 meV per GPa, though a soft crystal's error per GPa can be many times that, and those tests say nothing of a magnet's slopes."}, "notes": ["The slopes leave out spin–orbit coupling, which can change them.", "The remaining notes are on the crystal's structure and ground state.", "The magnetic orders were compared without spin–orbit coupling, which is strong on Ir, and can change which is lowest.", "r²SCAN can choose the wrong magnetic order, or give one to a crystal that really has none."], "caution": "Some of these results are doubtful; see the notes after them.", "structure": {"cell": {"a": 4.441, "b": 7.729, "c": 5.526, "beta": 97.59}, "sites": [["Ag", "2i", 0, 0.2521, 0], ["Ba", "1g", 0.5, 0, 0.5], ["Ir", "1h", 0.5, 0.5, 0.5], ["F", "2m", 0.0359, 0, 0.7587], ["F", "2n", 0.1223, 0.5, 0.2837], ["F", "4o", 0.4007, 0.3102, 0.7136]], "relaxed_in": "r²SCAN", "starting_structure": "a calculated one from the Alexandria database"}, "values": {"gap_slope_with_pressure_meV_per_GPa": -57.4, "gap_slope_with_log_volume_eV": 2.2, "least_direct_gap_slope_with_log_volume_eV": 2.21, "log_moment_slope_with_log_volume": 0.46, "hydrostatic_bulk_modulus_GPa": 38.3}, "ground_state": {"method": "r²SCAN", "program": "dft", "energy_above_hull_meV_per_atom": 67, "band_gap_eV": 0.22, "band_gap_with_spin_orbit_eV": 0.23, "magnetic_order": "antiferromagnetic"}, "notes_on_the_results": {"notes": ["With 1% less and more volume (steps of 0.01 in ln V), and the shape and atoms relaxed, in the same magnetic order, the pressure changes by +0.41 and −0.36 GPa, which is a bulk modulus of 38.3 GPa. Each 1% of volume changes a by 0.42%, b by 0.07% and c by 0.39%, and the angles too.", "The r²SCAN gap changes by −22 meV when squeezed and by +22 meV when stretched, so dE/d ln V is 2.20 eV and dE/dP is −57.4 meV per GPa.", "The gap stays direct, so the least direct gap has nearly the same slope.", "The integral of the spin density's size, which is 0.09 μB per atom, changes by −0.49% when squeezed and by +0.44% when stretched, so d ln m/d ln V is 0.46.", "Its elastic constants didn't settle whether the structure is mechanically stable, and these results are for it with its symmetry kept.", "The remaining notes are on the crystal's structure and ground state.", "Without a U, the gap in r²SCAN of a compound with moments on an open d shell can be several times too narrow.", "Spin–orbit coupling takes the ground state's largest spin moment from 0.48 to 0.29 μB."]}, "run_times": {"this_property": ["r²SCAN relaxation in a fixed cell, 9 runs (24 atoms, 105 k-points, spin-polarised): from 50 s (2 steps) to 2.1 min (5 steps) on 16 vCPUs (AMD EPYC), summing to 12 min.", "r²SCAN single point with band energies, 3 runs (24 atoms, 105 k-points, bands at 122 k-points, spin-polarised): 35 to 63 s each on 16 vCPUs (AMD EPYC), summing to 2.6 min.", "Together these used 3.8 vCPU-hours."]}}